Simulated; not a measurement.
{"formula": "TmVO4", "space_group": "I4_1/a", "property": "orbital make-up of the electronic states", "method": {"name": "r²SCAN, with Löwdin's projections of the states", "program": "our DFT code", "known_error": "In our tests on 61 crystals, our DFT code and VASP agreed within 0.05 eV on a centre and 1 point on a share nine times in ten, but another choice of orbitals often changes a share by 10 to 60% of itself, and typically moves a centre by 0.1 eV, or by 0.3 for an early metal's d and 0.7 for a metal's p."}, "notes": ["Our DFT code projects the states on free atoms' orbitals, made orthogonal by Löwdin's method, and our own script averages over energy, so counts and shares are approximate.", "A shell's centre is the mean energy of the middle 80% of its filled states, over all its element's atoms, and its marks are the means around their 10% and 90% points. Its count includes its share of the bonds, so a formally empty shell has one too.", "What a shell has below the lowest energy that is counted, as in the 2s bands of N, O and F, is left out, so its count can be short.", "Energies are from the valence-band top, and states are counted down to −12 eV. A shell may have gaps between its marks, so its centre is a mean and needn't be a level. Weight in a distant band can pull a mark far out, and the centre too.", "The shares of the highest filled and the lowest empty state are means over any states that are degenerate with them. Those within 0.3 eV can differ, since a flatter band nearby can outweigh that state.", "The rest of the states lies in shells that aren't named, such as most elements' outer s, or in no orbital, as between the atoms. Most metals' empty p shells aren't projected on, so their neighbours' counts and shares take in part of that weight.", "The d shell of Tm is wide enough to take in part of the neighbours' states, so its weight in the filled states can be too high.", "The remaining notes are on the crystal's structure and ground state.", "Tm is calculated as trivalent, with its 4f electrons held in the core, so their moment and levels are left out. Its PAW file is pslibrary's, regenerated with an added f projector that was set by agreement with VASP.", "Tm's empty 4f level may really lie below the conduction band, and narrow the gap.", "The gap in r²SCAN is usually too narrow, unless a real 4f level lies inside it."], "caution": "The crystal's structure or ground state is in some doubt; see the notes after the results.", "structure": {"origin_choice": 2, "cell": {"a": 4.972, "c": 10.996}, "sites": [["Tm", "4a", 0, 0.25, 0.125], ["V", "4b", 0, 0.25, 0.625], ["O", "16f", 0.1494, 0.006, 0.2938]], "relaxed_in": "r²SCAN", "starting_structure": "a calculated one from the Open Quantum Materials Database"}, "values": {"filled_shells": {"Tm 5d": {"electrons_per_atom": 1.1, "centre_eV": -3.16, "lower_mark_eV": -4.4, "upper_mark_eV": -1.1}, "V 3d": {"electrons_per_atom": 2.9, "centre_eV": -3.4, "lower_mark_eV": -4.4, "upper_mark_eV": -1.9}, "O 2p": {"electrons_per_atom": 4.8, "centre_eV": -2.33, "lower_mark_eV": -4.2, "upper_mark_eV": -0.5}}, "shares_within_0.3_eV_of_the_valence_band_top_percent": {"O 2p": 96, "V 3d": 2, "Tm 5d": 1, "the rest": 1}, "shares_within_0.3_eV_of_the_conduction_band_bottom_percent": {"V 3d": 73, "O 2p": 18, "Tm 5d": 6, "the rest": 3}, "shares_of_the_highest_filled_state_percent": {"O 2p": 98, "the rest": 1}, "shares_of_the_lowest_empty_state_percent": {"V 3d": 78, "O 2p": 12, "Tm 5d": 4, "the rest": 6}}, "ground_state": {"method": "r²SCAN", "program": "our DFT code", "energy_above_hull_meV_per_atom": 22, "magnetic_order_without_4f_moments": "none"}, "notes_on_the_results": {"notes": ["The remaining notes are on the crystal's structure and ground state.", "The crystal lies 22 meV per atom above another structure of this formula, one from the Materials Project in space group I4_1/amd."]}, "run_times": {"this_property": ["Our DFT code, r²SCAN single point with density of states (12 atoms, 6×6×6 k-mesh, 12×12×12 k-mesh for the density of states): 8 s on 16 vCPUs (AMD EPYC)."]}}